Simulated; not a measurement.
{"material": "amorphous Sn₇₇In₁₁Ga₆Zn₆ oxide", "family": "amorphous oxide semiconductors", "design": {"base": "Sn", "second": "Ga", "second_percent": 6, "third": "In", "third_percent": 11, "fourth": "Zn", "fourth_percent": 6}, "nominal_atomic_percent": {"Ga": 2.1, "In": 3.85, "O": 64.97, "Sn": 26.97, "Zn": 2.1}, "method": "One cell of this glass, which learned potentials quenched from the melt and DFT then relaxed. One cell's values scatter about the glass's. Springs kept the hot anions from pairing. So fast a quench leaves more disorder than a real glass has, and the composition may really crystallise or unmix. VASP then calculated the cells in r²SCAN+rVV10 at one k-point, without spin. A cell counts as relaxed if no force is over 0.15 eV/Å. A learned potential proposes how the ions follow a strain or a field, and directions in which it slides are pinned. That can leave one cell's modulus a fifth too high. The moduli are Voigt's averages, an upper bound. Neighbours are counted within 1.32 times the cation's usual distance to its three nearest anions, and their means are over the cations. The mean bond length averages each kind of bond's median. The formation energy is from the elements' crystals and molecules, whose runs had their own cutoff and k-meshes, with no correction. The electrons' responses are plain r²SCAN's. ε∞ is from our DFT code, by perturbation theory on a 3×3×3 mesh, with the cells as VASP had relaxed them. The ions' part of κ is VASP's, with Born charges from a finite field at one k-point. The spectrum is VASP's, of independent electrons on a 3×3×3 mesh, with the empty bands raised by HSE06's shift. Tauc's line is fitted where α is 30,000 to 200,000 per cm, and no gap is given where it ends well below the cells' lowest transitions. The index is at 633 nm, from our DFT code's ε∞, with that spectrum's dispersion.", "check_against_measurements": {"summary": "Against measurements on dense films and bulk glasses of oxides and oxynitrides, this method's mean error, and its root-mean-square error in a change, were: density 1% low and 5% (45 cases); Young's modulus 18% low and 21% (29 cases); index 1% high and 3% (34 cases); dielectric constant κ 3% low and 37% (76 cases); Tauc gap 13% low and 23% (31 cases, and 1 with no value). Over amorphous materials of all sorts, they were 1% high and 2% for 50 bond lengths, and 1% high and 13% for 53 coordination numbers. No formation energy or thermal conductivity was compared. Those cases had ε∞ from VASP's finite field at one k-point, so the index and κ with our DFT code's ε∞ haven't been compared with measurements.", "properties": {"density": {"bar": "met", "least_change_taken_as_resolved": "12%"}, "Young's modulus": {"bar": "missed, with an error in a change of 21% (23% among films), against a bar of 11% and 64% for predicting no change", "least_change_taken_as_resolved": "26%"}, "refractive index": {"bar": "missed, with an error in a change of 4.1% among films, against a bar of 3.5% and 19% for predicting no change", "least_change_taken_as_resolved": "7%"}, "dielectric constant κ": {"bar": "missed, with an error in a change of 37% (45% among films), against a bar of 15% and 90% for predicting no change", "least_change_taken_as_resolved": "57%"}, "mean bond length": {"bar": "missed, with an error in a change of 2.7% among films, against a bar of 2% and 22% for predicting no change", "least_change_taken_as_resolved": "4%"}, "mean coordination number": {"bar": "missed, with an error in a change of 13% (15% among films), against a bar of 10% and 69% for predicting no change", "least_change_taken_as_resolved": "17%"}}}, "atoms_in_the_cell": {"Ga": 2, "In": 4, "O": 65, "Sn": 27, "Zn": 2}, "density_g_per_cm3": 6.456, "youngs_modulus_gpa": 110.427, "mean_coordination": 5.743, "mean_bond_length_angstrom": 2.067, "formation_energy_ev_per_atom": -1.755, "static_dielectric_constant": 14.209, "refractive_index": 2.106, "bulk_modulus_gpa": 99.873, "shear_modulus_gpa": 41.964, "electronic_dielectric_constant": 4.219, "hse06_gap_between_levels_at_gamma_ev": 2.323, "failures": [], "structure_from_the_learned_potential": {"cubic_cell_side_angstrom": 10.877, "positions_angstrom": {"Ga": [[1.544, 4.81, 9.737], [5.798, 0.703, 4.442]], "In": [[10.776, 2.833, 2.054], [0.427, 1.621, 7.908], [1.582, 0.256, 2.549], [3.504, 3.114, 3.046]], "O": [[3.585, 10.551, 2.111], [2.77, 4.773, 5.941], [9.562, 7.477, 0.588], [2.474, 9.011, 10.745], [5.692, 9.512, 1.127], [5.467, 5.505, 9.128], [2.001, 2.921, 8.821], [1.84, 10.371, 4.454], [8.076, 3.91, 9.357], [0.32, 9.888, 1.453], [9.029, 9.484, 7.707], [4.739, 2.979, 9.418], [4.034, 2.157, 1.291], [5.325, 5.134, 4.3], [8.848, 9.885, 10.603], [9.798, 1.335, 9.31], [10.124, 1.253, 3.428], [2.142, 7.622, 2.07], [7.91, 4.585, 6.271], [4.676, 7.237, 5.685], [4.009, 0.472, 10.12], [4.262, 1.837, 4.466], [2.807, 5.45, 8.423], [1.625, 2.243, 3.237], [7.2, 5.778, 0.714], [6.863, 2.847, 0.647], [4.869, 4.755, 1.388], [1.308, 0.234, 9.268], [1.823, 7.125, 5.116], [1.497, 6.316, 10.853], [4.066, 1.676, 7.246], [8.676, 6.49, 8.638], [2.652, 4.999, 3.017], [7.908, 4.83, 3.064], [0.271, 5.16, 8.532], [9.76, 6.76, 3.276], [10.319, 5.843, 6.239], [4.368, 7.161, 0.196], [7.254, 7.581, 2.546], [7.185, 1.375, 5.455], [10.095, 9.019, 5.047], [5.433, 4.147, 6.801], [4.098, 8.651, 8.302], [0.139, 8.822, 9.705], [9.294, 1.457, 0.938], [6.384, 7.443, 7.49], [9.95, 0.683, 6.336], [1.187, 7.9, 7.481], [10.324, 3.849, 4.051], [7.721, 6.797, 5.084], [7.297, 1.687, 8.101], [1.505, 1.972, 6.075], [4.468, 7.14, 2.808], [10.113, 3.163, 6.969], [7.075, 8.184, 10.079], [1.14, 1.5, 0.682], [4.618, 10.322, 5.253], [7.195, 9.532, 5.327], [2.176, 10.148, 6.92], [6.174, 10.352, 7.675], [10.288, 4.421, 0.899], [6.453, 0.882, 2.74], [6.605, 0.601, 10.367], [2.443, 4.025, 0.276], [8.507, 9.76, 2.601]], "Sn": [[1.362, 5.952, 6.908], [2.109, 9.26, 8.788], [8.137, 2.027, 10.176], [6.23, 5.883, 6.141], [10.606, 0.107, 10.708], [2.815, 2.083, 10.515], [3.694, 3.756, 7.684], [3.473, 6.2, 4.431], [10.585, 2.189, 5.136], [3.834, 8.689, 1.463], [9.031, 8.292, 9.221], [9.056, 5.771, 1.56], [0.725, 8.058, 0.647], [9.171, 5.364, 4.661], [5.386, 7.438, 9.323], [9.283, 4.796, 7.896], [7.633, 8.885, 1.018], [5.43, 8.945, 6.482], [3.07, 5.808, 1.189], [8.073, 0.014, 6.777], [6.162, 4.358, 10.521], [5.304, 0.641, 1.086], [5.409, 1.027, 8.723], [1.036, 8.931, 5.647], [8.496, 8.407, 4.096], [3.022, 0.703, 5.691], [6.162, 5.859, 2.568]], "Zn": [[8.429, 0.818, 2.619], [6.921, 2.909, 6.601]]}}, "structure_relaxed_by_dft": {"cubic_cell_side_angstrom": 10.856, "positions_angstrom": {"Ga": [[1.527, 4.794, 9.715], [5.803, 0.678, 4.432]], "In": [[10.784, 2.843, 2.048], [0.431, 1.609, 7.89], [1.581, 0.265, 2.557], [3.538, 3.134, 3.05]], "O": [[3.583, 10.527, 2.131], [2.749, 4.77, 5.918], [9.534, 7.464, 0.579], [2.483, 8.993, 10.742], [5.678, 9.493, 1.109], [5.433, 5.481, 9.109], [1.991, 2.919, 8.803], [1.836, 10.357, 4.46], [8.065, 3.903, 9.355], [0.318, 9.87, 1.459], [9.022, 9.45, 7.68], [4.716, 2.966, 9.403], [4.021, 2.144, 1.291], [5.294, 5.111, 4.29], [8.829, 9.884, 10.576], [9.781, 1.331, 9.285], [10.137, 1.24, 3.417], [2.137, 7.601, 2.08], [7.891, 4.573, 6.251], [4.646, 7.216, 5.69], [3.998, 0.452, 10.085], [4.277, 1.835, 4.46], [2.801, 5.45, 8.404], [1.652, 2.26, 3.237], [7.172, 5.757, 0.706], [6.832, 2.821, 0.652], [4.848, 4.733, 1.404], [1.322, 0.251, 9.275], [1.813, 7.152, 5.113], [1.482, 6.312, 10.821], [4.058, 1.672, 7.233], [8.661, 6.473, 8.625], [2.628, 5.002, 3.011], [7.884, 4.804, 3.053], [0.259, 5.145, 8.503], [9.737, 6.744, 3.249], [10.294, 5.836, 6.216], [4.363, 7.133, 0.213], [7.225, 7.571, 2.527], [7.208, 1.37, 5.424], [10.069, 8.991, 5.02], [5.415, 4.132, 6.786], [4.091, 8.638, 8.297], [0.149, 8.813, 9.692], [9.279, 1.473, 0.939], [6.378, 7.416, 7.477], [9.967, 0.654, 6.309], [1.181, 7.898, 7.486], [10.302, 3.842, 4.035], [7.682, 6.781, 5.053], [7.287, 1.689, 8.077], [1.519, 1.99, 6.067], [4.47, 7.156, 2.835], [10.075, 3.144, 6.946], [7.063, 8.165, 10.051], [1.136, 1.504, 0.689], [4.604, 10.29, 5.25], [7.172, 9.515, 5.306], [2.172, 10.157, 6.93], [6.173, 10.328, 7.656], [10.279, 4.417, 0.877], [6.455, 0.866, 2.728], [6.598, 0.59, 10.343], [2.422, 4.007, 0.287], [8.499, 9.741, 2.587]], "Sn": [[1.351, 5.958, 6.892], [2.118, 9.261, 8.79], [8.12, 2.016, 10.155], [6.209, 5.864, 6.127], [10.587, 0.114, 10.696], [2.807, 2.064, 10.493], [3.677, 3.749, 7.664], [3.442, 6.203, 4.423], [10.585, 2.188, 5.121], [3.831, 8.67, 1.477], [9.024, 8.274, 9.208], [9.029, 5.751, 1.542], [0.718, 8.044, 0.661], [9.148, 5.354, 4.641], [5.375, 7.414, 9.311], [9.255, 4.777, 7.877], [7.616, 8.879, 1.006], [5.422, 8.917, 6.473], [3.05, 5.789, 1.179], [8.075, 0.012, 6.756], [6.139, 4.335, 10.502], [5.299, 0.642, 1.083], [5.401, 1.018, 8.7], [1.012, 8.947, 5.669], [8.463, 8.391, 4.077], [3.026, 0.712, 5.677], [6.14, 5.849, 2.571]], "Zn": [[8.43, 0.821, 2.623], [6.907, 2.897, 6.566]]}}, "run_times": ["r²SCAN response to a field in our DFT code, 4 runs (100 atoms): 28 to 37 s each on one H100."]}